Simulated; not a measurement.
{"material": "amorphous SiO₂/largely crystalline HfO₂ with an oxide layer of 50% Sr and 50% Y", "family": "dipole layers between amorphous silica and largely crystalline hafnia", "design": {"dopant": "Sr", "codopant": "Y", "share": 50}, "added_cations_1e14_per_cm2": {"Sr": 3.63, "Y": 3.63}, "method": "Learned potentials made this structure. NEP89 quenched the two films, and PET-MAD relaxed them, and then, with every mass set to 25 u, melted the middle of the stack at 5000 K, held it at 3200 K for 4.5 ps, cooled it to 1400 K in 9 ps and then to 100 K, and relaxed it. r²SCAN at 500 eV (PAW, Γ point, dipole correction) then relaxed it for up to 12 steps, towards 0.12 eV/Å. Atoms tagged 0 stayed where the potentials put them, and those tagged 2 moved as one body. The undoped stacks' and crystalline oxides' values were calculated beforehand in the DFT code, with the same PAW files. A threshold shift is the vacuum step of a blank, which is the same stack with a layer of HfO₂, less this stack's.", "check_against_measurements": "This method missed its check: for six elements, differences between mean shifts were 0.32 V off, where 0.25 was allowed and predicting no change gives 0.44. That supports a large change's direction, and not its size. The other quantities are unchecked. Measured with Sr alone, in other stacks: the most negative of five caps of unknown dose (Kirsch et al., Applied Physics Letters, 2008), whose shifts were 0.25 to 0.6 V in size (Sivasubramani et al., VLSI Symposium 2007). Measured with Y alone, in other stacks: −0.14 V for 0.1 nm of its oxide, and −0.22 V for 0.7 nm (Zheng et al., IEEE Transactions on Electron Devices, 2022).", "limits": "There is no silicon channel, gate metal or fixed charge, and the layer was put at the interface by hand. The potentials have no explicit long-range electrostatics. PET-MAD's energies favour large dipoles more than r²SCAN's do, so it probably exaggerates differences between layers. The slab's free faces can set its gap. The melt's height is fixed by an assumed volume for each oxide, which the added thickness mostly repeats.", "note": "This is one small glass. Its step scatters from glass to glass by 0.6 to 1.2 V, depending on the layer, so only the mean of many is a prediction. A state's shares are as the DFT code divides it among the atoms, and another division would give other shares.", "zero_of_the_shifts": "The blank only adds HfO₂ to HfO₂, which should shift nothing, yet its vacuum step lies 0.26 ± 0.05 V from that of the stack with no layer, for an unknown cause. So the zero of these shifts is unsure by about that much, and those from the blank were mostly more negative than the measured ones.", "threshold_shift_of_all_cells_V": {"mean": -0.611, "standard_error": 0.078, "cells": 128, "mean_from_the_stack_with_no_layer": -0.346}, "r2SCAN": {"vacuum_step_hafnia_less_silica_eV": -1.475, "slab_gap_eV": 3.649, "highest_filled_state_shares": {"Si": 0.02, "O": 0.94, "Hf": 0.01, "Sr": 0.02, "Y": 0.0}, "lowest_empty_state_shares": {"Si": 0.01, "O": 0.47, "Hf": 0.46, "Sr": 0.01, "Y": 0.06}, "threshold_shift_V": -0.005, "largest_force_left_eV_per_angstrom": 0.488, "dopants": {"Sr": {"effective_coordination_number": 4.51, "oxygen_bond_angstrom": 2.532, "share_of_its_oxygens_on_Si": 0.71, "share_of_its_oxygens_on_Hf": 0.47}, "Y": {"effective_coordination_number": 5.37, "oxygen_bond_angstrom": 2.237, "share_of_its_oxygens_on_Si": 0.47, "share_of_its_oxygens_on_Hf": 0.53}}, "Si_O_Si_bridges": 39, "oxygens_on_one_Si": 18, "O_O_bonds": 0}, "structure_from_the_learned_potentials": {"cell_angstrom": [10.5, 10.5, 29.0], "elements": "Si O Si O O O O O O Si O O Si O O O Si O O O Si O O O Si O O O O O Si O Si Si Si Si Si Si O O O O O Si Si O O O Si O O Si O Si Si O O Si O Si O O O O Si O O O O O Si O O Hf O O O O O O O O Hf Hf O Hf O O Hf O O O O O O O O O Hf Hf Hf Hf Hf Hf Hf O Hf O O O O O Hf Hf Hf Hf O O O Hf O O O Hf O O O Hf O O O O O Hf Hf O O O O Hf O Hf O O O O Sr O Y Sr Y O O Y Sr O O O O Y O Sr", "tags": "001010011000010001111111000001010000111000110110110101100110010001101110211221221112112121212112221212111221111211212211222211222212122112121221111111111111111111", "positions_angstrom": [[4.132, 8.754, 5.764], [2.688, 8.373, 5.062], [4.101, 1.17, 16.231], [7.721, 10.191, 6.125], [8.22, 8.889, 11.842], [3.812, 10.216, 6.372], [1.936, 1.716, 5.883], [6.731, 2.408, 10.299], [3.872, 10.449, 10.33], [5.612, 3.394, 6.476], [0.353, 2.418, 7.972], [10.269, 0.332, 6.478], [8.254, 7.881, 8.3], [9.26, 2.828, 10.163], [8.756, 3.938, 7.735], [3.432, 5.638, 8.182], [9.342, 2.672, 8.566], [4.198, 2.644, 10.138], [4.739, 9.777, 13.448], [5.649, 4.804, 10.341], [4.238, 8.841, 10.537], [5.855, 8.812, 10.607], [7.798, 1.747, 12.451], [1.7, 6.316, 10.003], [0.407, 1.832, 6.434], [3.043, 1.366, 8.152], [9.001, 9.326, 8.282], [4.945, 4.82, 6.053], [0.233, 7.231, 5.384], [4.346, 7.52, 14.469], [9.237, 6.753, 5.822], [3.661, 7.987, 9.317], [8.638, 3.799, 6.108], [2.546, 6.866, 8.807], [3.883, 5.871, 6.627], [1.753, 7.31, 5.91], [3.572, 8.587, 13.463], [1.755, 4.853, 17.431], [1.975, 1.701, 10.688], [9.83, 2.774, 5.607], [2.514, 5.866, 5.732], [5.71, 3.415, 8.08], [7.823, 4.302, 11.799], [1.174, 1.309, 14.774], [7.04, 8.724, 5.906], [9.406, 5.278, 15.14], [1.515, 3.763, 12.391], [8.46, 1.379, 8.088], [5.604, 3.33, 9.65], [2.3, 1.098, 16.018], [4.424, 7.41, 6.652], [7.186, 7.978, 11.072], [5.634, 8.903, 5.102], [6.402, 5.103, 11.823], [8.032, 2.776, 11.245], [9.16, 6.843, 7.445], [8.917, 5.226, 5.394], [3.242, 1.335, 9.764], [7.903, 7.338, 9.75], [3.354, 1.25, 6.584], [6.888, 8.104, 7.428], [10.368, 1.554, 12.228], [7.098, 3.296, 5.811], [4.581, 2.198, 6.072], [8.854, 0.055, 7.238], [9.732, 8.076, 16.184], [7.74, 1.606, 16.709], [1.863, 7.658, 7.529], [6.638, 6.685, 11.916], [3.584, 8.125, 11.862], [1.321, 2.147, 12.122], [8.114, 7.74, 5.159], [9.242, 1.544, 23.883], [8.284, 6.729, 16.093], [6.901, 7.077, 14.793], [6.433, 1.542, 23.934], [9.243, 5.046, 23.881], [7.848, 8.315, 20.354], [1.503, 3.293, 22.122], [3.998, 8.543, 23.885], [5.852, 0.05, 19.226], [2.216, 6.312, 18.088], [3.902, 10.085, 19.695], [0.037, 10.291, 23.51], [4.988, 5.434, 18.949], [3.975, 3.382, 19.668], [3.993, 1.549, 23.879], [8.403, 3.374, 18.47], [7.87, 1.544, 22.411], [5.921, 3.077, 19.217], [4.034, 6.792, 21.925], [2.195, 5.016, 15.848], [9.249, 8.545, 23.884], [4.667, 2.288, 15.248], [4.843, 8.203, 18.986], [3.99, 5.047, 23.885], [6.432, 5.042, 23.935], [4.028, 3.3, 21.925], [6.897, 4.897, 18.666], [5.287, 6.793, 23.51], [6.767, 8.73, 18.74], [2.622, 5.044, 22.409], [9.802, 3.598, 19.911], [9.434, 6.954, 19.869], [3.497, 6.733, 19.627], [6.753, 3.294, 22.121], [0.04, 6.793, 23.506], [5.336, 4.508, 12.873], [8.0, 6.75, 18.29], [8.328, 1.525, 20.267], [10.43, 8.636, 19.617], [9.279, 3.292, 21.927], [5.942, 8.911, 14.969], [1.83, 1.453, 18.188], [7.87, 5.044, 22.41], [7.151, 1.548, 18.616], [9.282, 10.292, 21.926], [1.183, 5.044, 23.932], [8.058, 5.075, 20.324], [9.849, 0.04, 19.7], [1.183, 1.542, 23.938], [6.439, 8.545, 23.936], [6.756, 10.292, 22.118], [5.282, 3.294, 23.508], [2.904, 4.948, 20.373], [4.674, 10.161, 16.112], [6.758, 6.795, 22.124], [5.29, 10.292, 23.509], [1.506, 10.294, 22.122], [4.033, 10.29, 21.927], [2.434, 10.092, 18.389], [9.283, 6.795, 21.924], [2.584, 3.591, 18.145], [2.625, 8.545, 22.41], [2.619, 1.544, 22.411], [3.068, 1.563, 20.158], [0.348, 2.712, 15.073], [1.509, 6.795, 22.116], [7.146, 4.872, 16.659], [0.033, 3.292, 23.51], [0.457, 1.898, 19.743], [7.875, 8.544, 22.412], [1.19, 8.542, 23.933], [8.267, 10.193, 18.504], [0.022, 0.165, 14.793], [0.233, 4.248, 17.564], [3.194, 5.073, 11.185], [2.788, 8.496, 20.368], [8.99, 3.418, 16.355], [5.021, 5.2, 15.164], [0.767, 4.677, 14.283], [2.123, 1.478, 13.439], [7.504, 10.09, 14.489], [8.865, 10.136, 16.321], [1.632, 8.699, 16.353], [4.036, 1.578, 17.815], [7.017, 8.667, 16.771], [0.124, 5.353, 19.967], [2.111, 8.804, 14.027], [9.038, 0.005, 12.932], [0.077, 0.501, 17.705], [5.361, 1.578, 13.078]]}, "structure_after_r2SCAN": {"cell_angstrom": [10.5, 10.5, 29.0], "elements": "Si O Si O O O O O O Si O O Si O O O Si O O O Si O O O Si O O O O O Si O Si Si Si Si Si Si O O O O O Si Si O O O Si O O Si O Si Si O O Si O Si O O O O Si O O O O O Si O O Hf O O O O O O O O Hf Hf O Hf O O Hf O O O O O O O O O Hf Hf Hf Hf Hf Hf Hf O Hf O O O O O Hf Hf Hf Hf O O O Hf O O O Hf O O O Hf O O O O O Hf Hf O O O O Hf O Hf O O O O Sr O Y Sr Y O O Y Sr O O O O Y O Sr", "tags": "001010011000010001111111000001010000111000110110110101100110010001101110211221221112112121212112221212111221111211212211222211222212122112121221111111111111111111", "positions_angstrom": [[4.132, 8.754, 5.764], [2.688, 8.373, 5.062], [4.456, 1.121, 16.15], [7.721, 10.191, 6.125], [8.209, 8.903, 11.798], [3.812, 10.216, 6.372], [1.936, 1.716, 5.883], [6.758, 2.396, 10.311], [3.887, 10.461, 10.347], [5.612, 3.394, 6.476], [0.353, 2.418, 7.972], [10.269, 0.332, 6.478], [8.254, 7.881, 8.3], [9.286, 2.826, 10.167], [8.756, 3.938, 7.735], [3.432, 5.638, 8.182], [9.342, 2.672, 8.566], [4.243, 2.629, 10.131], [5.111, 9.699, 13.46], [5.686, 4.809, 10.298], [4.243, 8.846, 10.564], [5.858, 8.795, 10.553], [7.871, 1.691, 12.433], [1.689, 6.285, 9.979], [0.407, 1.832, 6.434], [3.043, 1.366, 8.152], [9.001, 9.326, 8.282], [4.945, 4.82, 6.053], [0.233, 7.231, 5.384], [4.596, 7.478, 14.504], [9.237, 6.753, 5.822], [3.624, 7.99, 9.365], [8.638, 3.799, 6.108], [2.546, 6.866, 8.807], [3.883, 5.871, 6.627], [1.753, 7.31, 5.91], [3.855, 8.617, 13.555], [2.128, 4.709, 17.391], [2.009, 1.756, 10.673], [9.83, 2.774, 5.607], [2.514, 5.866, 5.732], [5.71, 3.415, 8.08], [7.816, 4.281, 11.805], [1.498, 1.064, 14.762], [7.04, 8.724, 5.906], [9.564, 5.006, 14.933], [1.669, 3.69, 12.525], [8.46, 1.379, 8.088], [5.643, 3.322, 9.646], [2.666, 0.913, 15.994], [4.424, 7.41, 6.652], [7.182, 7.971, 11.046], [5.634, 8.903, 5.102], [6.404, 5.1, 11.795], [8.065, 2.761, 11.257], [9.16, 6.843, 7.445], [8.917, 5.226, 5.394], [3.265, 1.339, 9.759], [7.913, 7.314, 9.74], [3.354, 1.25, 6.584], [6.888, 8.104, 7.428], [10.49, 1.536, 12.287], [7.098, 3.296, 5.811], [4.581, 2.198, 6.072], [8.854, 0.055, 7.238], [10.083, 7.749, 16.145], [8.175, 1.318, 16.715], [1.863, 7.658, 7.529], [6.637, 6.683, 11.9], [3.648, 8.209, 11.949], [1.445, 2.102, 12.176], [8.114, 7.74, 5.159], [9.693, 1.209, 23.897], [8.599, 6.432, 16.031], [7.162, 6.87, 14.815], [6.884, 1.206, 23.948], [9.694, 4.711, 23.895], [8.348, 8.037, 20.368], [1.954, 2.958, 22.136], [4.45, 8.207, 23.898], [6.255, -0.237, 19.166], [2.645, 6.111, 18.125], [4.375, 9.732, 19.753], [0.488, 9.956, 23.524], [5.345, 5.063, 18.848], [4.352, 3.081, 19.522], [4.444, 1.214, 23.893], [8.863, 3.091, 18.432], [8.322, 1.208, 22.425], [6.346, 2.763, 19.207], [4.486, 6.457, 21.939], [2.803, 4.852, 15.881], [9.7, 8.21, 23.898], [4.919, 2.232, 15.108], [5.353, 7.855, 19.143], [4.442, 4.711, 23.899], [6.883, 4.707, 23.949], [4.479, 2.965, 21.939], [7.292, 4.584, 18.65], [5.738, 6.458, 23.524], [7.228, 8.415, 18.747], [3.073, 4.709, 22.423], [10.158, 3.19, 19.968], [9.851, 6.563, 19.857], [3.938, 6.401, 19.659], [7.204, 2.958, 22.135], [0.491, 6.458, 23.52], [5.319, 4.482, 12.807], [8.367, 6.467, 18.308], [8.751, 1.23, 20.277], [10.872, 8.237, 19.603], [9.73, 2.957, 21.941], [6.28, 8.774, 14.988], [2.247, 1.123, 18.184], [8.321, 4.708, 22.424], [7.578, 1.247, 18.605], [9.733, 9.956, 21.94], [1.635, 4.709, 23.946], [8.455, 4.751, 20.337], [10.26, -0.366, 19.7], [1.634, 1.207, 23.952], [6.891, 8.21, 23.95], [7.208, 9.957, 22.132], [5.734, 2.958, 23.522], [3.355, 4.622, 20.381], [5.162, 10.171, 16.111], [7.209, 6.459, 22.138], [5.741, 9.956, 23.523], [1.958, 9.958, 22.136], [4.484, 9.955, 21.941], [3.093, 9.84, 18.302], [9.734, 6.46, 21.938], [2.631, 3.343, 18.221], [3.077, 8.209, 22.424], [3.07, 1.209, 22.425], [3.505, 1.241, 20.117], [0.733, 2.486, 15.164], [1.96, 6.46, 22.13], [7.508, 4.602, 16.664], [0.484, 2.957, 23.524], [0.827, 1.521, 19.704], [8.326, 8.208, 22.426], [1.641, 8.207, 23.947], [8.701, 9.898, 18.495], [0.26, 0.017, 14.753], [0.528, 4.533, 17.102], [3.155, 4.942, 11.093], [3.204, 8.174, 20.374], [9.294, 3.187, 16.262], [5.295, 5.052, 15.144], [1.111, 4.515, 14.527], [2.344, 1.329, 13.365], [7.886, 9.845, 14.528], [9.273, 9.828, 16.282], [2.005, 8.407, 16.511], [4.377, 1.653, 17.708], [7.364, 8.428, 16.783], [0.511, 4.928, 19.898], [2.503, 9.008, 14.27], [9.16, -0.052, 12.885], [0.599, -0.01, 17.735], [5.371, 1.519, 12.898]]}, "run_times": ["melt and quench of 2 cells with the learned potential PET-MAD, 64 runs (162 atoms): 1,998 to 7,492 s each on 4 vCPUs (AMD EPYC, Intel Xeon).", "r²SCAN relaxation, 128 runs (162 atoms): 122 to 1,138 s each on 16 vCPUs (AMD EPYC, Intel Xeon).", "HSE06 single point, 4 runs (162 atoms): 464 to 1,174 s each on 16 vCPUs (AMD EPYC, Intel Xeon)."]}